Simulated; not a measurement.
{"material": "Fe(110) on La-ended La₂SiO₅(010) (X1 oxyorthosilicate structure)", "family": "metal films on oxides and halides", "design": {"metal": "Fe(110)", "substrate": "La2SiO5(010):La"}, "interface": "Fe(110) on La-ended La₂SiO₅(010) (X1 oxyorthosilicate structure)", "metal_structure": "bcc", "model": "A clean film on a clean face, at 0 K. It is strained to a common cell with at least six of its atoms to a layer, and never to a smaller one or a multiple of that, even where the two lattices match, so it usually meets the face at many different sites. The work of adhesion is the work to part them, or twice the metal's surface energy if that is less. The contact angle follows from it by the Young–Dupré equation.", "method": "r²SCAN+rVV10 with PAW at 450 eV, in the DFT code. The learned potential PET-MAD searched for the face's reconstruction and the film's placing, and DFT relaxed the lowest that it found, with the ceramic's lower half held and the film's outer layers rigid. There is no dipole correction. Each material's crystal and surface energy, and an insulator's band edges, were calculated once beforehand, and aren't among this design's timed runs.", "check_against_measurements": {"summary": "The work of adhesion was compared with published wetting, mostly read at second hand (Harding 1970, Ogino 1973, Li 1992, Gladkikh 2015, and others). Nearly all is of liquid drops, whose works were divided by 0.78, the median ratio of the liquids' measured tensions to the calculated surface energies. On 46 pairs, changes were 0.73 J/m² off, against 0.84 for predicting none, but changes of substrate alone were no better than predicting none, and Fe, Co and Ni on silica came out about 1 J/m² too low. So the least change is supported only for a change of metal. A single contact angle, fitted to all pairs, does better, at 0.60. Pairs that reacted in the laboratory were left out, though some are allowed here, such as Ti on MgO. The angle was not scored, and the height and the barrier are unchecked. Three pairs that were found later, on Y₂O₃ and BaTiO₃, were missed by 0.4 to 0.6 J/m², and leave those figures nearly as they are. Only 16 of the listed crystals were compared, so the rest are unchecked, as are films of Sb, Bi and compounds.", "properties": {"work of adhesion": {"bar": "missed, with an error in a change of 0.73 J/m² where at most 0.45 was allowed, and 73% of signs right where 80% were needed", "least_change_taken_as_resolved": "0.8 J/m²"}}, "failed": {"a work of adhesion's change between two substrates": "an error in a change of 0.68 J/m², against a bar of 0.45 and 0.60 for predicting no change"}}, "warnings": ["This face's ending names its highest atoms, or an ionic crystal's highest cation, which needn't make up its whole outer plane.", "PET-MAD has no spin and distorts iron films, so this placing is little better than random. A defect left in the film can lower the work by about 0.25 J/m².", "The pair was screened for reactions by a potential with no spin, which can miss this metal's."], "work_of_adhesion_J_per_m2": 1.28, "work_to_part_J_per_m2": 1.28, "work_to_part_before_sides_relax_J_per_m2": 1.9, "work_to_part_by_PET_MAD_J_per_m2": 1.45, "contact_angle_degrees": 123, "metal_surface_energy_J_per_m2": 2.84, "ceramic_surface_energy_mean_of_both_faces_J_per_m2": 1.41, "first_layer_above_highest_ceramic_atom_angstrom": 1.79, "first_layer_to_nearest_ceramic_atom": {"Fe–La": {"least_angstrom": 2.65, "mean_angstrom": 3.39}, "Fe–O": {"least_angstrom": 1.99, "mean_angstrom": 2.83}, "Fe–Si": {"least_angstrom": 4.59, "mean_angstrom": 5.46}}, "in_the_top_angstrom_of_a_cell_of_the_bare_face": "2 La and 4 O", "area_angstrom2": 61.9, "film_principal_strains": [0.0267, -0.0486], "angle_as_laid_between_film_shortest_in_plane_bond_and_face_shortest_repeat_degrees": 19.3, "k_mesh": [4, 3, 1], "electron_barrier_with_HSE06_edges_eV": 2.21, "ceramic_HSE06_gap_on_its_mesh_eV": 6.28, "barrier_range_over_the_middle_atoms_eV": 0.75, "barrier_definition": "The bulk's HSE06 conduction edge, lined up on the electrostatic potential at the slab's middle atoms, less the slab's r²SCAN+rVV10 Fermi level. The range is the span of those atoms' line-ups. That span is between single sites of a thin, relaxed slab, and isn't the mean's error. In 173 test designs the innermost atoms alone moved the mean by at most about 0.25 eV.", "bulk_HSE06_and_r2SCAN_edges_seconds_on_16_CPUs": 377, "crystals": ["La₂SiO₅ is indexed in P21/c, with a = 9.288 Å, b = 7.463 Å, c = 7.031 Å, β = 108.5°, as DFT relaxed it. It started from the Materials Project's entry mp-5152, which PET-MAD relaxed first."], "structure_relaxed_by_PET_MAD": {"cell_angstrom": [[7.031, 0.0, 0.0], [2.953, 8.806, 0.0], [0.0, 0.0, 33.146]], "elements": ["La", "O", "O", "La", "O", "O", "La", "O", "O", "La", "Si", "O", "O", "O", "O", "Si", "La", "O", "O", "La", "O", "O", "La", "O", "O", "La", "Si", "O", "O", "O", "O", "Si", "La", "O", "O", "La", "O", "O", "La", "O", "O", "La", "Si", "O", "O", "O", "O", "Si", "La", "O", "O", "La", "O", "O", "La", "O", "O", "La", "Si", "O", "O", "O", "O", "Si", "Fe", "Fe", "Fe", "Fe", "Fe", "Fe", "Fe", "Fe", "Fe", "Fe", "Fe", "Fe", "Fe", "Fe", "Fe", "Fe", "Fe", "Fe", "Fe", "Fe", "Fe", "Fe", "Fe", "Fe", "Fe", "Fe", "Fe", "Fe", "Fe", "Fe", "Fe", "Fe", "Fe", "Fe", "Fe", "Fe", "Fe", "Fe", "Fe", "Fe", "Fe", "Fe", "Fe", "Fe"], "positions_angstrom": [[3.355, 4.669, 19.79], [5.582, 5.612, 19.891], [1.056, 3.67, 20.238], [5.404, 7.969, 19.64], [4.189, 0.613, 18.73], [3.152, 7.09, 20.03], [8.926, 7.702, 18.09], [4.589, 3.27, 18.085], [2.061, 5.361, 17.922], [6.872, 4.415, 18.291], [4.458, 1.715, 17.597], [6.721, 6.868, 17.607], [4.296, 7.79, 17.331], [5.806, 1.204, 16.817], [3.268, 1.768, 16.449], [5.521, 7.025, 16.496], [3.026, 4.221, 16.08], [7.797, 3.375, 16.137], [5.198, 5.484, 16.076], [1.002, 0.963, 15.756], [9.29, 7.966, 15.128], [5.832, 7.952, 15.214], [4.51, 0.959, 14.368], [1.852, 5.439, 14.265], [4.345, 3.362, 14.233], [6.559, 4.313, 14.298], [9.073, 7.012, 13.847], [6.714, 1.806, 13.785], [2.144, 1.176, 13.532], [7.814, 7.583, 12.977], [3.274, 6.98, 12.767], [0.895, 1.774, 12.667], [3.38, 4.519, 12.341], [5.646, 5.406, 12.32], [8.11, 3.354, 12.268], [5.482, 7.832, 12.122], [4.041, 0.889, 11.376], [0.614, 0.857, 11.379], [9.002, 7.651, 10.564], [4.752, 3.325, 10.448], [2.148, 5.282, 10.501], [6.888, 4.609, 10.467], [4.402, 1.766, 10.079], [6.78, 7.083, 9.864], [4.339, 7.59, 10.015], [5.58, 0.983, 9.232], [3.207, 1.915, 8.947], [5.432, 7.104, 8.93], [3.194, 4.381, 8.369], [7.787, 3.578, 8.479], [5.388, 5.584, 8.367], [0.941, 1.282, 8.968], [2.572, 6.842, 8.183], [5.32, 8.224, 7.728], [4.588, 0.858, 6.802], [2.102, 5.086, 6.354], [4.977, 3.192, 6.811], [6.723, 4.484, 6.644], [2.289, 6.706, 6.583], [7.289, 0.803, 6.786], [2.617, 0.568, 5.5], [7.977, 7.459, 6.141], [3.69, 7.233, 5.8], [4.414, 8.622, 6.276], [5.577, 3.204, 22.049], [7.866, 4.637, 21.895], [7.841, 7.049, 22.014], [8.283, 9.311, 21.907], [10.35, 4.325, 22.396], [10.253, 6.966, 21.969], [10.546, 9.372, 22.149], [8.512, 2.443, 21.613], [5.755, 5.72, 21.837], [12.904, 8.44, 22.242], [13.563, 10.752, 22.084], [4.292, 3.028, 23.935], [6.494, 4.523, 23.755], [6.581, 6.891, 23.814], [7.151, 9.435, 23.872], [8.656, 3.542, 23.762], [8.963, 5.856, 23.674], [9.144, 8.201, 23.736], [9.485, 10.772, 23.782], [11.428, 5.642, 23.763], [11.376, 7.894, 23.806], [11.966, 10.11, 23.814], [5.613, 3.362, 25.628], [8.068, 4.963, 25.628], [8.234, 7.364, 25.628], [8.4, 9.766, 25.628], [10.356, 4.162, 25.628], [10.522, 6.564, 25.628], [10.688, 8.965, 25.628], [7.902, 2.561, 25.628], [5.779, 5.763, 25.628], [12.977, 8.165, 25.628], [13.143, 10.566, 25.628], [4.386, 2.561, 27.646], [6.84, 4.162, 27.646], [7.006, 6.564, 27.646], [7.173, 8.965, 27.646], [9.129, 3.362, 27.646], [9.295, 5.763, 27.646], [9.461, 8.165, 27.646], [9.627, 10.566, 27.646], [11.583, 4.963, 27.646], [11.749, 7.364, 27.646], [11.916, 9.766, 27.646]]}, "structure_relaxed_by_DFT": {"cell_angstrom": [[7.031, 0.0, 0.0], [2.953, 8.806, 0.0], [0.0, 0.0, 33.146]], "elements": ["La", "O", "O", "La", "O", "O", "La", "O", "O", "La", "Si", "O", "O", "O", "O", "Si", "La", "O", "O", "La", "O", "O", "La", "O", "O", "La", "Si", "O", "O", "O", "O", "Si", "La", "O", "O", "La", "O", "O", "La", "O", "O", "La", "Si", "O", "O", "O", "O", "Si", "La", "O", "O", "La", "O", "O", "La", "O", "O", "La", "Si", "O", "O", "O", "O", "Si", "Fe", "Fe", "Fe", "Fe", "Fe", "Fe", "Fe", "Fe", "Fe", "Fe", "Fe", "Fe", "Fe", "Fe", "Fe", "Fe", "Fe", "Fe", "Fe", "Fe", "Fe", "Fe", "Fe", "Fe", "Fe", "Fe", "Fe", "Fe", "Fe", "Fe", "Fe", "Fe", "Fe", "Fe", "Fe", "Fe", "Fe", "Fe", "Fe", "Fe", "Fe", "Fe", "Fe", "Fe"], "positions_angstrom": [[3.314, 4.625, 19.74], [5.546, 5.611, 19.891], [0.994, 3.986, 20.29], [5.406, 7.939, 19.521], [4.224, 0.589, 18.708], [3.136, 7.11, 19.911], [8.936, 7.678, 17.995], [4.581, 3.259, 18.057], [2.065, 5.333, 17.866], [6.858, 4.426, 18.294], [4.472, 1.698, 17.575], [6.717, 6.842, 17.528], [4.308, 7.799, 17.245], [5.816, 1.208, 16.776], [3.265, 1.732, 16.439], [5.521, 7.011, 16.409], [3.028, 4.184, 16.058], [7.8, 3.349, 16.122], [5.17, 5.468, 16.017], [0.998, 0.962, 15.726], [9.254, 7.954, 15.13], [5.834, 7.922, 15.118], [4.516, 0.947, 14.352], [1.839, 5.424, 14.256], [4.339, 3.348, 14.199], [6.56, 4.3, 14.287], [9.063, 7.001, 13.841], [6.71, 1.801, 13.775], [2.146, 1.174, 13.523], [7.824, 7.576, 12.943], [3.282, 6.974, 12.777], [0.895, 1.774, 12.667], [3.38, 4.519, 12.341], [5.646, 5.406, 12.32], [8.11, 3.354, 12.268], [5.482, 7.832, 12.122], [4.041, 0.889, 11.376], [0.614, 0.857, 11.379], [9.002, 7.651, 10.564], [4.752, 3.325, 10.448], [2.148, 5.282, 10.501], [6.888, 4.609, 10.467], [4.402, 1.766, 10.079], [6.78, 7.083, 9.864], [4.339, 7.59, 10.015], [5.58, 0.983, 9.232], [3.207, 1.915, 8.947], [5.432, 7.104, 8.93], [3.194, 4.381, 8.369], [7.787, 3.578, 8.479], [5.388, 5.584, 8.367], [0.941, 1.282, 8.968], [2.572, 6.842, 8.183], [5.32, 8.224, 7.728], [4.588, 0.858, 6.802], [2.102, 5.086, 6.354], [4.977, 3.192, 6.811], [6.723, 4.484, 6.644], [2.289, 6.706, 6.583], [7.289, 0.803, 6.786], [2.617, 0.568, 5.5], [7.977, 7.459, 6.141], [3.69, 7.233, 5.8], [4.414, 8.622, 6.276], [5.468, 3.457, 22.164], [7.982, 5.133, 21.976], [8.039, 7.532, 22.136], [8.24, 9.91, 22.056], [10.292, 4.375, 22.374], [10.338, 6.843, 21.898], [10.568, 9.212, 22.125], [7.805, 2.771, 21.845], [5.642, 5.894, 21.887], [12.815, 8.321, 22.271], [13.022, 10.728, 22.135], [4.26, 2.723, 24.157], [6.724, 4.338, 24.07], [6.854, 6.717, 24.099], [7.059, 9.136, 24.136], [8.966, 3.522, 24.128], [9.154, 5.946, 24.095], [9.324, 8.338, 24.097], [9.518, 10.747, 24.063], [11.497, 5.161, 24.146], [11.58, 7.522, 24.12], [11.788, 9.942, 24.129], [5.484, 3.531, 26.146], [7.939, 5.132, 26.146], [8.105, 7.534, 26.146], [8.271, 9.935, 26.146], [10.227, 4.331, 26.146], [10.393, 6.733, 26.146], [10.559, 9.135, 26.146], [7.773, 2.73, 26.146], [5.65, 5.932, 26.146], [12.848, 8.334, 26.146], [13.014, 10.736, 26.146], [4.257, 2.73, 28.164], [6.712, 4.331, 28.164], [6.878, 6.733, 28.164], [7.044, 9.135, 28.164], [9.0, 3.531, 28.164], [9.166, 5.932, 28.164], [9.332, 8.334, 28.164], [9.498, 10.736, 28.164], [11.454, 5.132, 28.164], [11.62, 7.534, 28.164], [11.787, 9.935, 28.164]]}, "notes_on_the_results": {"warnings": ["The ceramic's highest atom, from which the height is taken, is one O that stands 0.52 Å higher than the top of the bare face. It needn't have risen alone."]}, "run_times": ["search of a film's placings with PET-MAD (108 atoms): 184 s on 16 vCPUs (AMD EPYC).", "r²SCAN+rVV10 relaxation of a slab (108 atoms): 1,427 s on 60 vCPUs (AMD EPYC).", "r²SCAN+rVV10 relaxation of a slab, 6 runs (44 to 64 atoms): 61 to 284 s each on 16 vCPUs (AMD EPYC, Intel Xeon).", "r²SCAN+rVV10 levels of a slab (108 atoms): 102 s on 60 vCPUs (AMD EPYC)."]}